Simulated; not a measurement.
{"formula": "OsB2", "space_group": "P6_3/mmc", "property": "phonon-limited electrical resistivity", "method": {"name": "Harmonic phonons and their coupling to the electrons by linear response in r²SCAN, without spin–orbit coupling, and then the Boltzmann equation, whose result our own script scales to the converged plasma energy", "program": "dft", "known_error": "In our tests it gave 0.35 to 1.6 times the measured resistivities of 37 compounds, and typically 0.85 times."}, "notes": ["The mesh of phonons stands for a supercell 12 Å wide. The electrons' smearing of 0.4 eV, with which the phonons were calculated, can hide a weak charge-density wave. For the sums over the Fermi surface, the phonons and their coupling were interpolated onto a much denser mesh.", "The resistivity that is given without an axis is the inverse of the conductivity's mean over directions, the mean free path is a mean too, and the plasma energy a root mean square.", "Spin–orbit coupling is left out, which may matter with Os.", "In our tests on 20 superconductors, λ in r²SCAN was typically 1.5 times the value inferred from experiment."], "values": {"resistivity_300K_microohm_cm": 47, "resistivity_by_axis_300K_microohm_cm": {"a": 70, "c": 29}, "resistivity_rise_300K_percent_per_K": 0.4, "resistivity_77K_microohm_cm": 6.8, "resistivity_of_8nm_wire_along_best_of_three_axes_300K_microohm_cm": 36, "current_weighted_mean_free_path_300K_nm": 3.7, "drude_lifetime_300K_fs": 7.1, "electronic_thermal_conductivity_by_wiedemann_franz_300K_W_per_m_K": 15, "plasma_energy_eV": 3.8, "plasma_energy_by_axis_eV": {"a": 3.1, "c": 4.9}, "root_mean_square_fermi_speed_1e6_m_per_s": 0.4, "states_of_both_spins_at_fermi_level_per_eV_per_atom": 0.31, "electron_phonon_coupling_lambda": 0.65, "transport_electron_phonon_coupling": 0.65, "phonon_energy_below_which_half_of_the_transport_coupling_lies_meV": 17, "phonon_energy_below_which_half_of_the_resistivity_at_77K_lies_meV": 16}, "measured": ["Measured on OsB2 (orthorhombic, Pmmn): electron–phonon coupling constant 0.41 (ceramic, by McMillan's formula, heat capacity and Tc).", "Measured on OsB2 (Pmmn): electron–phonon coupling constant 0.5 (by McMillan's formula, inverted McMillan formula).", "Measured on OsB2 (orthorhombic, Pmmn): resistivity 36 μΩ cm (ceramic, 300 K, four-probe ac resistivity)."], "structure": {"cell": {"a": 2.931, "c": 7.29}, "sites": [["Os", "2c", "1/3", "2/3", 0.25], ["B", "4f", "1/3", "2/3", 0.5531]], "relaxed_in": "r²SCAN", "starting_structure": "a calculated one from the Materials Cloud three-dimensional crystals database, as copied in the data set Massive Atomic Diversity"}, "ground_state": {"method": "r²SCAN", "program": "dft", "energy_above_hull_meV_per_atom": 13, "magnetic_order": "none"}, "notes_on_the_results": {"notes": ["In μΩ cm, the resistivity is 1207 times the transport coupling, λ_tr, over the square of the plasma energy in eV, times 0.88 for how fully 300 K excites the phonons, and times 0.99 for the rest: the current favours the states that scatter least, and the bands change within kT of the Fermi level. The rise with temperature and the value at 77 K are by Ziman's formula, which at 77 K lay 10 to 80% above the full Boltzmann equation in our tests.", "The wire is a square one along c, the best of three directions at right angles, whose walls scatter every electron diffusely. Wires in other directions may differ: in our two tests on cubic metals, they gave up to 7% more in NiAl, and about twice as much in ReO₃.", "The mean free path isn't scaled to the converged plasma energy, and its convergence with the mesh for the Fermi surface wasn't checked. With an eighth of the points on the mesh for the Fermi surface, the resistivity comes out 2% lower, and changes by up to 3% along single directions, and the wire's differs by 2%. The density of states on the mesh for the Fermi surface is 5% below the converged one, so λ is probably about as much too low. The figure that is given for the states at the Fermi level is the converged one, and not the mesh's. The phonons' own mesh wasn't refined.", "The remaining notes are on the crystal's structure and ground state.", "The crystal lies 13 meV per atom above another structure of this formula, a measured one (COD 1510804) in space group Pmmn."]}, "run_times": {"this_property": ["r²SCAN single point, 2 runs (6 atoms): 2 s (256 k-points) and 3 s (2,023 k-points) on 4 vCPUs (AMD EPYC).", "r²SCAN relaxation (6 atoms, 845 k-points, 6 steps): 4 s on 4 vCPUs (AMD EPYC).", "r²SCAN DFPT electron–phonon coupling with its ground state, Boltzmann resistivity and Eliashberg equations (6 atoms, 864 k-points, 32-point q-mesh, 10,976-point fine k- and q-mesh): 6.3 min on 16 vCPUs (Intel Xeon).", "Together these used 1.7 vCPU-hours."]}}